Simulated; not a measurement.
{"formula": "Ca4AuBi2", "space_group": "R-3m", "property": "electric field gradients and quadrupole couplings", "method": {"name": "r²SCAN+rVV10", "program": "dft", "known_error": "In our tests on 74 crystals, 83 quadrupole couplings of various elements lay typically 10% from the measured ones, and within 25% four times in five, though small ones can be far off."}, "notes": ["The gradients are for atoms at rest. Vzz is the tensor's principal value of largest size. A coupling is the size of eQVzz/h, for the isotope's tabulated quadrupole moment Q (Stone, IAEA, INDC(NDS)-0833, 2021, and for Bi arXiv:2503.19488). A site's number counts its element's sites in the structure's order. The gradients are calculated with harder PAW data than usual, which can change the gradients at elements other than Bi by about a tenth.", "Spin–orbit coupling is left out, which can move the gradients at and beside Au and Bi. In our tests it moved some heavy elements' by next to nothing, and Bi's in Bi₂Se₃ by over half."], "caution": "Some of these results are doubtful; see the notes after them.", "structure": {"cell": {"a": 5.306, "c": 26.212}, "sites": [["Ca", "6c", 0, 0, 0.121], ["Ca", "6c", 0, 0, 0.3705], ["Au", "3a", 0, 0, 0], ["Bi", "6c", 0, 0, 0.2446]], "relaxed_in": "r²SCAN+rVV10", "starting_structure": "a calculated one from the Alexandria database"}, "values": {"sites": {"Ca1": {"Vzz_1e21_V_per_m2": -0.52, "asymmetry": 0.0, "isotope": "43Ca", "quadrupole_coupling_size_MHz": 0.516, "highest_NQR_line_MHz": 0.111}, "Ca2": {"Vzz_1e21_V_per_m2": 0.57, "asymmetry": 0.0, "isotope": "43Ca", "quadrupole_coupling_size_MHz": 0.558, "highest_NQR_line_MHz": 0.119}, "Bi": {"Vzz_1e21_V_per_m2": 2.91, "asymmetry": 0.0, "Vzz_axis": "along c (towards a neighbouring Ca)", "isotope": "209Bi", "quadrupole_coupling_size_MHz": 29.7, "highest_NQR_line_MHz": 4.95}}}, "ground_state": {"method": "r²SCAN+rVV10", "program": "dft", "energy_above_hull_meV_per_atom": 109, "magnetic_order": "none"}, "notes_on_the_results": {"notes": ["By Löwdin's projections, Bi's p orbital along the axis of Vzz holds 1.39 electrons, and the two across it 1.40 each on average. These counts move charge from anions to cations, so they compare only between sites with like neighbours, and to about 0.03 electron. In our tests an imbalance of under 0.2 electron followed the gradient poorly.", "At Ca1, Ca2 and Au, a coarser mesh of k-points may change the gradient by up to a quarter, or by 0.04 × 10²¹ V/m² where it is small.", "The remaining notes are on the crystal's structure and ground state.", "Spin–orbit coupling takes the ground state's density of states at the Fermi level from 0.50 to 0.61 per eV per atom."]}, "run_times": {"this_property": ["r²SCAN+rVV10 single point with electric field gradients, 2 runs (7 atoms, 800 eV cutoff): 34 s (864 k-points) and 65 s (2,048 k-points) on 16 vCPUs (Intel Xeon).", "r²SCAN+rVV10 single point (7 atoms, 500 k-points): 36 s on 4 vCPUs (Intel Xeon).", "Together these used 29 vCPU-minutes."]}}